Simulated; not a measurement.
{"step": "Mo(HCl)(NH)Cl4* → Mo(NH)Cl4* + HCl*", "face": "β-Mo₂N(001)", "about": "Part of a network of reactions for the thermal atomic layer deposition of Mo2N on itself. The slab was cut from the crystal at rev-vdW-DF2's lattice (a = 4.244, c = 7.987 Å), and is 10.3 Å thick, with its lowest 67% of atoms held and Mo and N outermost. In rev-vdW-DF2 it had the lowest surface energy of 12 endings with the film's own formula, of 8 low-index faces that aren't polar, each in its smallest cell. In rev-vdW-DF2's tests of this slab with Cl, CO and an adatom, a finer k-mesh than the energies' moved an energy of adsorption by up to 0.03 eV (1.3%), a wider cell (where the site was the same) by 0.01 eV (0.4%), and more held layers by 0.01 eV (0.6%), where the percentages are of those energies' mean size. In rev-vdW-DF2 3.5% of the bulk crystal's phonon modes are imaginary, down to 125i cm⁻¹, so it may distort, though this slab didn't. By that functional's static energies this ending would take up more N wherever the film is stable, so a lone fragment here binds to a face that would probably be partly covered. Vibrations are taken on a rigid slab, so by the reduced mass the stretch of a bond to one of its N, other than H's, can be a quarter or more too low. The film is taken to be this form of the crystal, though it may grow in another, or be amorphous.", "method": "Plane-wave PAW DFT in our DFT code. rev-vdW-DF2 made the structures and vibrations, from starts that learned potentials proposed, and r²SCAN+rVV10, optB88-vdW and RPBE are single points on those structures. optB88-vdW is close kin to rev-vdW-DF2, so their agreement shows little, and RPBE has no dispersion, so it binds large fragments too weakly. A star marks what is adsorbed. Each fragment is alone in its cell on a clean face, where a film that grows is crowded and rough. Energies are electronic, with no zero-point energy unless they say so. The slab is Mo72N36, with its lowest 72 atoms held, in a cell of 1.08 nm² by 30 Å, with a dipole correction. Its k-mesh is 2×2 shifted for structures and 3×3 shifted for energies, which are extrapolated from a Gaussian smearing of 0.2 eV. Each energy had a search for lower electronic states. rev-vdW-DF2's also tested for a magnet, and the other methods have spin only where it found one. Wavenumbers are with the slab held still, so by the reduced mass the stretch of a bond to one of its atoms is too low, by up to about half where that atom is much the lighter. Reactants and products are each at their lowest found, and apart, from runs that aren't among those timed here. Atoms count as bonded within 1.22 times the sum of their covalent radii plus 0.1 Å, and hollows of different stacking aren't told apart.", "search": "The learned potential PET-MAD began 18 scans and 40 guesses with the bonds half made, and refined the lowest, which it also tried at 24 other places. Another learned potential climbed from 32 copies of the lowest tops. DFT tried 2 of the lowest paths, and a lower one may exist. Moves between sites and conformers are taken to be faster than the step. One calculator jumped between all these structures, which is the likely cause of any warning on its trajectory's energy.", "known_errors": ["Against 15 barriers of small molecules on Ru, Rh, Ir and NiAl, derived from measurements (three are those of functionals that match molecular beams, one of them RPBE), the mean absolute error was 0.41 eV (46% of the mean size) in rev-vdW-DF2, 0.50 (55%) in r²SCAN+rVV10, 0.35 (39%) in optB88-vdW and 0.16 (18%) in RPBE. On average rev-vdW-DF2 put the 7 from the gas 0.56 eV (77%) too low, the 5 splittings on the surface 0.29 eV (31%) too low and the 3 recombinations 0.28 eV (22%) too high. In rev-vdW-DF2, 29 differences between them of over 0.2 eV (0.87 on average) were 58% off, and 86% had the right sign. So rev-vdW-DF2 missed our pass mark (0.2 eV and 25%, with differences under 50% off and 85% right in sign). RPBE met it. Trends between faces are barely tested. No measured case had a halogen, a precursor or a large ligand, or was on Mo or a silicide.", "In all 26 whole reactions that were checked against tabulated enthalpies (of metal halides, carbonyls and RuO₄), all four methods put the way from the gaseous precursor to the film too far uphill, by a mean 1.6 to 1.9 eV a molecule (47% to 57% of the mean size). Their spread doesn't show this error, and how it's shared among the steps is unknown.", "A random 162 steps were searched again on PET-MAD alone, about three times as hard and from another seed. In rev-vdW-DF2 its top was over 0.1 eV lower (about 14% of a typical barrier) in 24, and that much higher in 11. Only 10 of the lower ones were converged saddles that lead to the products, and those were at most 0.5 eV lower.", "As a test of the program alone, VASP made r²SCAN+rVV10 single points on the same structures for 1099 steps of smaller fragments without spin. Its barriers differed from our DFT code's by a mean 0.004 eV (0.6% of their mean size), and by at most 0.03."], "outcome": "The top is a saddle that was converged on DFT's forces, with a negative curvature along its mode. DFT relaxations from its two sides gave the structures before and after it. Those could stop at 0.05 eV/Å, so either may be a shelf and no true minimum.", "top_above_the_reactants_eV": {"rev-vdW-DF2": 0.41, "r²SCAN+rVV10": 0.87, "optB88-vdW": 0.52, "RPBE": 0.63, "range": "0.46 eV, 76% of their mean size (0.46 eV without RPBE)"}, "reaction_energy_eV": {"rev-vdW-DF2": -1.64, "r²SCAN+rVV10": -1.27, "optB88-vdW": -1.49, "RPBE": -1.45, "range": "0.37 eV, 25% of their mean size (0.37 eV without RPBE)", "signs": "agree"}, "rates": {"about": "By transition-state theory, at kT/h over the highest in free energy of the top and the two sides, with no tunnelling, diffusion or count of equivalent paths. Where two fragments meet, a constant is per site, and is to be multiplied by both coverages. The adsorbate's atoms vibrate harmonically on a rigid slab, with imaginary modes and those under 50 cm⁻¹ raised to that, which understates the entropy of what is loosely bound.", "°C": [200, 300, 400], "forward": {"rev-vdW-DF2_zero_point_change_to_the_top_eV": 0.02, "rev-vdW-DF2_prefactor_over_the_top_at_300_°C_per_s": "1.2e+12", "log10_rate_constant_per_s": {"rev-vdW-DF2": [7.4, 8.2, 8.8], "r²SCAN+rVV10": [2.5, 4.2, 5.4], "optB88-vdW": [6.2, 7.3, 8.0], "RPBE": [5.1, 6.3, 7.2], "range": [4.9, 4.0, 3.4], "range_without_RPBE": [4.9, 4.0, 3.4]}}, "backward": {"rev-vdW-DF2_zero_point_change_to_the_top_eV": 0.0, "rev-vdW-DF2_prefactor_over_the_top_at_300_°C_per_s": "6.7e+11", "log10_rate_constant_per_s": {"rev-vdW-DF2": [-10.0, -6.2, -3.6], "r²SCAN+rVV10": [-10.9, -6.9, -4.2], "optB88-vdW": [-9.6, -5.9, -3.2], "RPBE": [-10.3, -6.5, -3.8], "range": [1.3, 1.0, 1.0], "range_without_RPBE": [1.3, 1.0, 1.0]}}}, "in_rev-vdW-DF2": {"apart": {"Mo(HCl)(NH)Cl4*": "Mo to 1 Mo; Cl to 1 Mo (×3); N to 2 Mo", "Mo(NH)Cl4*": "Mo to 4 Mo; Cl to 1 Mo (×3); N to 1 Mo", "HCl*": "Cl to 1 Mo"}, "along_the_path": {"before": {"eV_against_the_top_on_the_structures_mesh": -0.02, "parting_Mo1–Cl2_Å": 2.68, "bonded": "Mo to 3 Mo and 1 N; Cl to 1 Mo (×3); N to 2 Mo"}, "top": {"eV_against_the_top_on_the_structures_mesh": 0.0, "parting_Mo1–Cl2_Å": 2.97, "bonded": "Mo to 4 Mo and 1 N; Cl to 1 Mo (×3); N to 2 Mo"}, "after": {"eV_against_the_top_on_the_structures_mesh": -0.96, "parting_Mo1–Cl2_Å": 4.6, "bonded": "Mo to 4 Mo and 1 N; Cl to 1 Mo (×2); Cl to 2 Mo; N to 2 Mo"}}, "at_the_top": {"bonds_to_the_slab_Å": {"Mo1–N(s)": [2.07], "Mo1–Mo(s)": [2.69, 2.89, 3.37, 3.46], "Cl4–Mo(s)": [2.45], "Cl6–Mo(s)": [2.53], "Cl7–Mo(s)": [2.48], "N8–Mo(s)": [2.05, 2.09]}, "own_bonds_Å": {"Mo1–Cl2": 2.97, "Cl2–H3": 1.34, "Mo1–Cl4": 2.61, "Mo1–Cl5": 2.5, "Mo1–Cl6": 2.49, "Mo1–Cl7": 2.51, "Mo1–N8": 2.05, "N8–H9": 1.03}, "bader_charge_e": -1.48, "bader_charges_e": {"Mo1": 1.55, "Cl2": -0.35, "H3": 0.35, "Cl4": -0.57, "Cl5": -0.56, "Cl6": -0.52, "Cl7": -0.54, "N8": -1.2, "H9": 0.37}, "work_function_eV": {"clean": 4.15, "with_it": 4.93}, "d_band_centre_of_the_bonded_atoms_when_clean_eV": -0.3, "largest_move_of_a_slab_atom_Å": 0.34, "wavenumbers_cm-1": "56i 46 56 63 72 107 134 139 142 164 181 193 209 235 248 260 265 277 424 463 505 508 550 757 821 2200 3293", "structure_Å": "Mo1 0.00 0.00 1.99; Cl2 0.64 0.38 4.87; H3 -0.21 -0.65 4.75; Cl4 2.18 1.41 2.22; Cl5 -1.23 -1.65 3.40; Cl6 -0.99 2.25 2.40; Cl7 1.73 -1.82 2.11; N8 -1.88 -0.08 1.17; H9 -2.65 -0.07 1.85; Mo(s) -1.08 1.45 -0.01; Mo(s) 1.97 -1.61 -0.34; N(s) 0.60 -0.07 0.01; Mo(s) 2.02 1.55 -0.22; Mo(s) -1.23 -1.47 -0.18"}}, "doubts": ["Some of these results are doubtful; see the notes after them."], "notes_on_the_results": {"doubts": ["Mo(HCl)(NH)Cl4* has a moment in r²SCAN+rVV10 that differs from rev-vdW-DF2's by over 2 μB, so that energy may include the slab's own magnetism."]}, "run_times": ["a search for a fragment's poses with the learned potential PET-MAD (117 atoms): 1,297 s on 16 vCPUs (AMD EPYC).", "a search for a step's saddles with the learned potential PET-MAD (117 atoms): 2,671 s on 16 vCPUs (Intel Xeon).", "rev-vdW-DF2 search for a saddle and its ends in our DFT code, with the learned potential PET-MAD choosing the steps (117 atoms): 6,943 s on 16 vCPUs (Intel Xeon).", "rev-vdW-DF2 relaxation of a slab in our DFT code (108 atoms): 56 s on 16 vCPUs (AMD EPYC).", "rev-vdW-DF2 single point on a slab in our DFT code, with a search for lower electronic states, 2 runs (108 atoms): 44 to 733 s each on 16 vCPUs (AMD EPYC, Intel Xeon).", "r²SCAN+rVV10 single point on a slab in our DFT code, with a search for lower electronic states, 2 runs (108 to 117 atoms): 206 to 687 s each on 16 vCPUs (AMD EPYC, Intel Xeon).", "optB88-vdW single point on a slab in our DFT code, with a search for lower electronic states, 2 runs (108 to 117 atoms): 73 to 107 s each on 16 vCPUs (AMD EPYC, Intel Xeon).", "RPBE single point on a slab in our DFT code, with a search for lower electronic states, 2 runs (108 to 117 atoms): 61 to 384 s each on 16 vCPUs (AMD EPYC, Intel Xeon).", "searches for saddles and their ends with a learned potential, and not DFT (117 atoms): 40 s on one shared H100.", "rev-vdW-DF2 single point on a slab in our DFT code, with a search for lower electronic states (117 atoms): 491 s on 32 vCPUs (Intel Xeon).", "rev-vdW-DF2 force constants of an adsorbate by finite differences in our DFT code, 2 runs (117 atoms): 1,162 to 2,051 s each on 16 vCPUs (AMD EPYC, Intel Xeon)."]}